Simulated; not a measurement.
{"formula": "Mo3MnB4", "space_group": "Pm", "property": "magnetic ground state among collinear orders", "method": {"name": "r²SCAN", "program": "dft", "known_error": "On metals of V to Ni other than oxides and halides in our tests, it told rightly whether a magnet has a net moment or is an antiferromagnet in 82 of 96, made strong magnets' net moments 14% too large on average, and gave moments to 13 of 22 that have no magnetic order. Its competing phases and elements may have used any of our builds. Put on one zero, their energies agreed within 0.13 meV per atom in nine of ten, but about one magnetic run in fifty ended in another state."}, "notes": ["The moments are spins alone, and a site's is that within a sphere whose radius is about 0.4 of its atom's shortest bond.", "A label such as Mo3 counts that element's sites, in the structure's order.", "Plain r²SCAN's moments in the antiferromagnetic metals that we tested were about right where the measured ones are large, but 1 to 2 μB too high where those are about 2 μB or less. Plain r²SCAN also gives moments, small or large, to many metals that have no magnetic order."], "caution": "Some of these results are doubtful; see the notes after them.", "structure": {"cell": {"a": 4.444, "b": 3.046, "c": 6.332, "beta": 110.67}, "sites": [["Mo", "1a", 0, 0, 0], ["Mo", "1a", -0.0019, 0, 0.4956], ["Mo", "1b", 0.4239, 0.5, 0.8531], ["Mn", "1b", 0.4232, 0.5, 0.3526], ["B", "1a", 0.5832, 0, 0.1479], ["B", "1a", 0.5854, 0, 0.6385], ["B", "1b", 0.8266, 0.5, 0.2072], ["B", "1b", 0.8291, 0.5, 0.7019]], "relaxed_in": "r²SCAN", "starting_structure": "a calculated one from the Materials Project"}, "values": {"magnetic_order": "antiferromagnetic", "kind_of_order_is_decided_in_this_method": true, "net_moment_μB_per_formula_unit": 0.0, "site_moments_μB": {"Mo3": [0.1, -0.1], "Mn": [2.91, -2.91]}, "list_of_orders": [{"order": "spins opposed in all of the Mn–Mn pairs at 3.05 Å, none at 4.45 Å and half at 6.30 Å", "energy_meV_per_magnetic_atom": -74}, {"order": "the ground state's order (spins opposed in all of the Mn–Mn pairs at 3.05 Å, none at 4.45 Å and none at 6.30 Å)", "energy_meV_per_magnetic_atom": -73}, {"order": "spins opposed in all of the Mn–Mn pairs at 3.05 Å, none at 4.45 Å and all at 6.30 Å", "energy_meV_per_magnetic_atom": -61}, {"order": "spins opposed in none of the Mn–Mn pairs at 3.05 Å, all at 4.45 Å and half at 6.30 Å", "energy_meV_per_magnetic_atom": -42}, {"order": "parallel spins", "energy_meV_per_magnetic_atom": 0}]}, "ground_state": {"method": "r²SCAN", "program": "dft", "energy_above_hull_meV_per_atom": 31}, "notes_on_the_results": {"notes": ["By their coarse meshes of k-points, the list's energies can be several meV off.", "Another structure of this formula, one built by analogy with a form of W₃MnB₄, in space group Pmm2, lies 20 meV per atom below the crystal.", "Spins are opposed in all of the Mn–Mn pairs at 3.05 Å. The spins form alternating (010) layers, 3.0 Å apart.", "This is the lowest state found from 11 collinear starts. The list's distances and energies, per Mn, are from rougher runs with fewer k-points, on the structure relaxed from parallel spins. With the two compared states relaxed and with the full k-points, this state lies 80 meV per Mn below parallel spins. The order that is lowest in the list ends 4.9 meV per Mn above this one. The list leaves out further states, from −17.0 up."]}}